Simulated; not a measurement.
{"material": "amorphous La₇₂Al₁₅Hf₁₃ oxynitride with 41% N", "family": "amorphous high-κ oxides", "design": {"base": "La", "second": "Hf", "second_percent": 13, "third": "Al", "third_percent": 15, "fourth": null, "fourth_percent": 0, "nitrogen": 41}, "nominal_atomic_percent": {"Al": 6.53, "Hf": 5.66, "La": 31.32, "N": 23.16, "O": 33.33}, "method": "One cell of this glass, which learned potentials quenched from the melt and DFT then relaxed. One cell's values scatter about the glass's. Springs kept the hot anions from pairing. So fast a quench leaves more disorder than a real glass has, and the composition may really crystallise or unmix. VASP then calculated the cells in r²SCAN+rVV10 at one k-point, without spin. A cell counts as relaxed if no force is over 0.15 eV/Å. A learned potential proposes how the ions follow a strain or a field, and directions in which it slides are pinned. That can leave one cell's modulus a fifth too high. The moduli are Voigt's averages, an upper bound. Neighbours are counted within 1.32 times the cation's usual distance to its three nearest anions, and their means are over the cations. The mean bond length averages each kind of bond's median. The formation energy is from the elements' crystals and molecules, whose runs had their own cutoff and k-meshes, with no correction. The electrons' responses are plain r²SCAN's. The spectrum is of independent electrons on a finer mesh, with the empty bands raised by HSE06's shift. Tauc's line is fitted where α is 30,000 to 200,000 per cm, and no gap is given where it ends well below the cells' lowest transitions. The index is at 633 nm, from ε∞ in a finite field, with that spectrum's dispersion.", "check_against_measurements": {"summary": "Against measurements on dense films and bulk glasses of oxides and oxynitrides, this method's mean error, and its root-mean-square error in a change, were: density 1% low and 5% (45 cases); Young's modulus 18% low and 21% (29 cases); index 1% high and 3% (34 cases); dielectric constant κ 3% low and 37% (76 cases); Tauc gap 13% low and 23% (31 cases, and 1 with no value). Over amorphous materials of all sorts, they were 1% high and 2% for 50 bond lengths, and 1% high and 13% for 53 coordination numbers. No formation energy or thermal conductivity was compared.", "properties": {"density": {"bar": "met", "least_change_taken_as_resolved": "12%"}, "Young's modulus": {"bar": "missed, with an error in a change of 21% (23% among films), against a bar of 11% and 64% for predicting no change", "least_change_taken_as_resolved": "26%"}, "refractive index": {"bar": "missed, with an error in a change of 4.1% among films, against a bar of 3.5% and 19% for predicting no change", "least_change_taken_as_resolved": "7%"}, "dielectric constant κ": {"bar": "missed, with an error in a change of 37% (45% among films), against a bar of 15% and 90% for predicting no change", "least_change_taken_as_resolved": "57%"}, "Tauc gap": {"bar": "missed, with an error in a change of 23%, against a bar of 9% and 39% for predicting no change", "least_change_taken_as_resolved": "26%"}, "mean bond length": {"bar": "missed, with an error in a change of 2.7% among films, against a bar of 2% and 22% for predicting no change", "least_change_taken_as_resolved": "4%"}, "mean coordination number": {"bar": "missed, with an error in a change of 13% (15% among films), against a bar of 10% and 69% for predicting no change", "least_change_taken_as_resolved": "17%"}}}, "known_limit": "In the comparison with measurements, five of nine films with much La or Zr had a calculated κ of 1.6 to 1.8 times the measured one, though two of LaLuO₃ had a third too little. So a rise in κ that comes from adding either may not be real.", "atoms_in_the_cell": {"Al": 7, "Hf": 6, "La": 31, "N": 24, "O": 33}, "density_g_per_cm3": 6.338, "youngs_modulus_gpa": 82.994, "mean_coordination": 5.523, "mean_bond_length_angstrom": 2.359, "formation_energy_ev_per_atom": -2.669, "static_dielectric_constant": 30.207, "refractive_index": 2.341, "tauc_gap_ev": 3.02, "bulk_modulus_gpa": 76.71, "shear_modulus_gpa": 31.445, "electronic_dielectric_constant": 5.119, "hse06_gap_between_levels_at_gamma_ev": 2.812, "failures": [], "structure_from_the_learned_potential": {"cubic_cell_side_angstrom": 11.944, "positions_angstrom": {"Al": [[6.382, 6.147, 4.27], [5.898, 3.288, 4.653], [6.444, 4.775, 7.083], [6.029, 1.626, 2.02], [8.049, 9.24, 4.575], [7.412, 7.685, 1.986], [8.674, 10.76, 7.079]], "Hf": [[9.987, 6.634, 1.326], [1.128, 7.125, 5.589], [11.074, 1.472, 5.805], [3.806, 5.927, 5.245], [4.117, 3.213, 6.937], [1.667, 7.565, 2.348]], "La": [[10.791, 0.604, 8.908], [1.368, 2.494, 10.7], [3.741, 4.594, 1.576], [7.332, 6.314, 10.801], [8.32, 0.623, 4.1], [9.197, 5.803, 5.064], [9.434, 9.259, 10.823], [4.196, 8.153, 11.724], [5.604, 3.2, 10.756], [0.176, 4.427, 3.607], [4.789, 8.885, 3.56], [5.598, 10.844, 9.648], [3.319, 5.31, 9.534], [3.244, 11.397, 1.547], [3.337, 8.465, 7.887], [8.465, 1.325, 11.345], [1.685, 10.329, 4.937], [7.333, 10.576, 1.408], [9.946, 4.366, 9.833], [10.854, 9.632, 2.393], [6.996, 8.128, 7.654], [11.659, 1.062, 1.705], [2.656, 1.829, 4.089], [8.012, 3.983, 1.88], [2.266, 0.488, 7.802], [1.036, 10.565, 11.122], [0.542, 6.794, 11.064], [8.037, 2.27, 7.709], [0.687, 4.185, 7.345], [10.672, 8.455, 7.789], [5.333, 11.678, 5.98]], "N": [[7.193, 4.495, 4.094], [11.491, 5.869, 5.779], [11.825, 7.611, 1.362], [7.904, 3.805, 10.969], [10.861, 11.116, 0.562], [8.967, 8.491, 1.26], [7.541, 7.56, 3.875], [9.117, 0.484, 6.319], [10.704, 2.597, 7.49], [2.647, 2.912, 8.39], [8.904, 9.095, 6.2], [0.913, 0.327, 9.651], [6.181, 2.901, 6.464], [2.489, 5.9, 6.843], [5.603, 3.168, 1.236], [10.008, 5.19, 2.887], [5.412, 8.542, 9.416], [5.974, 8.686, 1.422], [4.04, 3.864, 4.89], [10.154, 6.055, 11.385], [3.913, 10.752, 7.624], [8.68, 7.641, 9.129], [5.764, 6.205, 6.091], [2.863, 9.139, 2.044]], "O": [[3.531, 10.438, 11.302], [1.783, 3.202, 2.411], [11.635, 8.829, 10.064], [0.539, 4.721, 9.735], [0.598, 8.491, 4.028], [6.849, 1.374, 9.628], [3.182, 3.733, 11.334], [4.824, 6.39, 3.408], [7.72, 10.958, 11.135], [3.667, 1.413, 6.156], [7.657, 6.123, 1.199], [5.445, 0.088, 1.459], [8.921, 10.411, 3.46], [3.693, 11.257, 4.181], [10.357, 1.708, 3.863], [0.969, 8.689, 6.859], [9.744, 10.512, 8.52], [2.481, 6.493, 0.803], [2.545, 7.511, 9.91], [0.335, 0.004, 6.418], [5.991, 1.683, 3.823], [6.972, 10.724, 7.627], [5.094, 5.716, 11.143], [3.235, 8.114, 5.277], [1.582, 0.743, 0.444], [5.229, 4.452, 8.387], [6.575, 10.295, 4.526], [0.766, 2.733, 5.274], [7.87, 1.371, 1.749], [1.021, 11.893, 3.238], [1.955, 6.094, 3.848], [8.145, 4.723, 7.513], [10.601, 2.196, 10.776]]}}, "structure_relaxed_by_dft": {"cubic_cell_side_angstrom": 11.899, "positions_angstrom": {"Al": [[6.397, 6.135, 4.222], [5.871, 3.266, 4.638], [6.426, 4.76, 7.042], [6.018, 1.605, 2.024], [8.042, 9.237, 4.544], [7.385, 7.686, 1.982], [8.655, 10.723, 7.051]], "Hf": [[9.941, 6.634, 1.347], [1.166, 7.025, 5.584], [11.038, 1.426, 5.819], [3.825, 5.88, 5.124], [4.0, 3.362, 6.923], [1.643, 7.489, 2.358]], "La": [[10.685, 0.609, 9.008], [1.335, 2.523, 10.677], [3.714, 4.576, 1.606], [7.228, 6.348, 10.774], [8.318, 0.653, 4.091], [9.156, 5.816, 5.133], [9.42, 9.214, 10.774], [4.154, 8.129, 11.721], [5.512, 3.167, 10.706], [0.118, 4.291, 3.639], [4.798, 8.878, 3.53], [5.62, 10.816, 9.65], [3.288, 5.327, 9.557], [3.224, 11.341, 1.533], [3.396, 8.441, 7.857], [8.377, 1.406, 11.311], [1.659, 10.252, 4.896], [7.355, 10.548, 1.392], [9.843, 4.463, 9.746], [10.894, 9.647, 2.369], [6.993, 8.086, 7.601], [11.612, 1.048, 1.619], [2.724, 1.853, 4.073], [8.002, 3.988, 1.939], [2.231, 0.518, 7.735], [1.067, 10.509, 11.014], [0.522, 6.795, 11.025], [7.941, 2.24, 7.709], [0.632, 4.136, 7.371], [10.653, 8.394, 7.731], [5.318, 11.695, 5.969]], "N": [[7.175, 4.466, 4.075], [11.45, 5.842, 5.872], [11.77, 7.607, 1.365], [7.828, 3.803, 10.813], [10.855, 11.047, 0.446], [8.925, 8.493, 1.248], [7.517, 7.571, 3.855], [9.069, 0.494, 6.301], [10.697, 2.521, 7.524], [2.657, 2.91, 8.429], [8.886, 9.077, 6.165], [0.877, 0.352, 9.59], [6.106, 2.924, 6.467], [2.593, 5.619, 6.769], [5.562, 3.133, 1.225], [9.976, 5.199, 2.921], [5.491, 8.462, 9.433], [5.948, 8.684, 1.414], [4.046, 3.825, 4.705], [10.117, 6.072, 11.355], [3.886, 10.706, 7.571], [8.702, 7.522, 8.994], [5.759, 6.166, 6.02], [2.825, 9.077, 2.054]], "O": [[3.568, 10.424, 11.244], [1.688, 3.113, 2.371], [11.6, 8.8, 9.984], [0.545, 4.755, 9.717], [0.585, 8.362, 4.053], [6.709, 1.339, 9.607], [3.151, 3.718, 11.331], [4.86, 6.384, 3.321], [7.716, 10.951, 11.071], [3.652, 1.511, 6.161], [7.647, 6.115, 1.218], [5.432, 0.071, 1.472], [8.932, 10.406, 3.448], [3.637, 11.28, 4.16], [10.337, 1.846, 3.905], [1.048, 8.558, 6.871], [9.695, 10.466, 8.498], [2.432, 6.445, 0.787], [2.538, 7.542, 9.865], [0.36, 11.825, 6.316], [5.989, 1.658, 3.823], [6.953, 10.734, 7.599], [5.039, 5.725, 11.192], [3.241, 8.008, 5.234], [1.605, 0.726, 0.421], [5.205, 4.519, 8.368], [6.563, 10.288, 4.502], [0.813, 2.663, 5.325], [7.849, 1.377, 1.751], [0.8, 11.581, 3.101], [1.952, 5.987, 3.811], [8.143, 4.692, 7.415], [10.534, 2.256, 10.824]]}}, "run_times": ["melt and quench on the learned potential PET-MAD-S 1.6 (with VASP's single points, to correct its pressure), 6 runs (99 to 101 atoms): 3,905 to 7,721 s each on 4 vCPUs (AMD EPYC, Intel Xeon).", "r²SCAN+rVV10 relaxation in VASP, 6 runs (99 to 101 atoms): 822 to 2,454 s each on 16 vCPUs (AMD EPYC, Intel Xeon).", "r²SCAN response to a field in VASP, 4 runs (99 to 101 atoms): 2,985 to 4,567 s each on 16 vCPUs (AMD EPYC).", "r²SCAN+rVV10 force constants in VASP, 4 runs (99 to 101 atoms): 1,117 to 1,719 s each on 16 vCPUs (AMD EPYC, Intel Xeon).", "r²SCAN+rVV10 elastic constants in VASP, 6 runs (99 to 101 atoms): 1,943 to 7,980 s each on 16 vCPUs (AMD EPYC, Intel Xeon).", "HSE06 levels in VASP, 4 runs (99 to 101 atoms): 352 to 664 s each on 16 vCPUs (AMD EPYC).", "r²SCAN optical spectrum in VASP, 4 runs (99 to 101 atoms): 1,613 to 1,920 s each on 16 vCPUs (AMD EPYC, Intel Xeon).", "r²SCAN response to a field in VASP (again, by damped steps, as the Born charges had missed their sum rule) (101 atoms): 4,726 s on 16 vCPUs (AMD EPYC)."]}